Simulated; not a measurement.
{"formula": "AuGaBi3", "space_group": "Ima2", "property": "orbital make-up of the electronic states", "method": {"name": "r²SCAN+rVV10, with Löwdin's projections of the states", "program": "our DFT code", "known_error": "In our tests on 61 crystals, our DFT code and VASP agreed within 0.05 eV on a centre and 1 point on a share nine times in ten, but another choice of orbitals often changes a share by 10 to 60% of itself, and typically moves a centre by 0.1 eV, or by 0.3 for an early metal's d and 0.7 for a metal's p."}, "notes": ["Our DFT code projects the states on free atoms' orbitals, made orthogonal by Löwdin's method, and our own script averages over energy, so counts and shares are approximate.", "A shell's centre is the mean energy of the middle 80% of its filled states, over all its element's atoms, and its marks are the means around their 10% and 90% points. Its count includes its share of the bonds, so a formally empty shell has one too.", "Energies are from the Fermi level, and states are counted down to −12 eV, or −17 for Ga 4s, Ga 4p, Bi 6s and Bi 6p. A shell may have gaps between its marks, so its centre is a mean and needn't be a level. Weight in a distant band can pull a mark far out, and the centre too.", "Densities of states are of both spins, and are converged to about 5%, except beside narrow peaks and in dips. Those at the Fermi level are averaged over about 0.1 eV, so beside a steep edge they take in its tail.", "The rest of the states lies in shells that aren't named, such as most elements' outer s, or in no orbital, as between the atoms. Most metals' empty p shells aren't projected on, so their neighbours' counts and shares take in part of that weight.", "These states are calculated without spin–orbit coupling, which would split Au 5d and Bi 6p."], "values": {"filled_shells": {"Au 5d": {"electrons_per_atom": 9.6, "centre_eV": -5.17, "lower_mark_eV": -6.3, "upper_mark_eV": -3.9}, "Ga 4s": {"electrons_per_atom": 1.4, "centre_eV": -6.14, "lower_mark_eV": -9.3, "upper_mark_eV": -1.7}, "Ga 4p": {"electrons_per_atom": 2.0, "centre_eV": null, "lower_mark_eV": null, "upper_mark_eV": -0.7}, "Bi 6s": {"electrons_per_atom": 1.9, "centre_eV": -10.93, "lower_mark_eV": -12.5, "upper_mark_eV": -5.7}, "Bi 6p": {"electrons_per_atom": 3.1, "centre_eV": -2.79, "lower_mark_eV": -7.0, "upper_mark_eV": -0.7}}, "states_at_the_fermi_level_per_eV_per_atom": 0.29, "mean_states_per_eV_per_atom_in_ranges_from_the_fermi_level": {"−1.5 to 0 eV": 0.46, "−0.3 to 0 eV": 0.27, "0 to 0.3 eV": 0.29, "0 to 1.5 eV": 0.45}, "shares_at_the_fermi_level_percent": {"Bi 6p": 67, "Ga 4p": 11, "Bi 6s": 6, "Ga 4s": 5, "Au 5d": 4, "the rest": 6}, "states_at_the_fermi_level_per_eV_per_atom_of_its_element": {"Au 5d": 0.065, "Ga 4s": 0.076, "Ga 4p": 0.17, "Bi 6s": 0.029, "Bi 6p": 0.33}}, "structure": {"cell": {"a": 11.748, "b": 6.994, "c": 6.781}, "sites": [["Au", "4b", 0.25, 0.0193, 0], ["Ga", "4b", 0.25, 0.1576, 0.3387], ["Bi", "4b", 0.25, 0.6306, 0.1175], ["Bi", "8c", 0.0139, 0.2203, 0.0548]], "relaxed_in": "r²SCAN+rVV10", "starting_structure": "a calculated one from the Alexandria database"}, "ground_state": {"method": "r²SCAN+rVV10", "program": "our DFT code", "energy_above_hull_meV_per_atom": 133, "magnetic_order": "none"}, "notes_on_the_results": {"notes": ["Part of Ga 4p lies far down, among the s bands, which pull its lower mark down to −11.1 eV, and can pull its centre too, which comes out at −3.99 eV, so neither is given as a value.", "Within 1.5 eV of the Fermi level the density of states, per eV and atom and averaged over about 0.1 eV, is highest (0.57) at the lower end of that range. Within 1.5 eV of the Fermi level it is lowest (0.26) at −0.05 eV.", "The remaining notes are on the crystal's structure and ground state.", "Spin–orbit coupling takes the ground state's density of states at the Fermi level from 0.29 to 0.36 per eV per atom."]}, "run_times": {"this_property": ["Our DFT code, r²SCAN+rVV10 single point with density of states (10 atoms, 6×6×6 k-mesh, 11×11×11 k-mesh for the density of states): 61 s on 16 vCPUs (AMD EPYC)."]}}